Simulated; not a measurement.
{"series": "Binding of C₂H₃N₃, to give M(III) with 2 × 1,2,4-triazole, at a net charge of +3", "what_changes": "the element M", "about": "These values are gathered from the members' own records, and the series may have further members that aren't given here. A pair of members is compared in the methods that have both. The methods disagree on it if two put it in opposite orders, each by more than any stated margin, and it's otherwise too close to tell if one is within that margin. Signs are counted likewise. A percentage is null where the mean size is within the margin. Agreement between methods doesn't show that they're right.", "quantities": [{"quantity": "log₁₀ K of binding, with 12 outer waters", "methods_and_checks": ["Single points in def2-TZVPD and SMD water, with any CCSD(T) in a local approximation (DLPNO) and near its basis limit, on B3LYP-D4's structures and vibrations of the lowest forms that a learned potential proposed, at 25 °C. Any CCSD(T) has ωB97M-V's outer waters. All methods share their arrangements, which scatter by about 6 kJ/mol a solute, so small differences between members may be chance. Against 553 binding constants that were measured, or follow from measured constants, ωB97M-V's values with 12 outer waters were 2.5 powers of ten off on average (50% of their mean size), with a mean error of +1.8. The other methods' average misses were: PBE0-D3(BJ) 3.3, r²SCAN-D4 2.9, CCSD(T) 2.5 (on 131). Between like-charged cases that differ only in the ion or the ligand, the 2741 changes were off by 67% of their measured mean size, and 92% of the 1754 of a power of ten or more had the right sign. Within one oxidation state, the 2708 changes were off by 67% of their measured mean size, and 92% of the 1736 of a power of ten or more had the right sign. The check of ωB97M-V, whose marks were 2 powers of ten, 50% and 85%, was missed."], "members": [{"member": "Cr", "note": "[Cr(C₂H₃N₃)(H₂O)₅]³⁺ + C₂H₃N₃ ⇌ [Cr(C₂H₃N₃)₂(H₂O)₄]³⁺ + H₂O.", "ωB97M-V": 1.8, "PBE0-D3(BJ)": 1.7, "r²SCAN-D4": 1.5}, {"member": "Fe", "note": "[Fe(C₂H₃N₃)(H₂O)₅]³⁺ + C₂H₃N₃ ⇌ [Fe(C₂H₃N₃)₂(H₂O)₄]³⁺ + H₂O.", "ωB97M-V": -0.4, "PBE0-D3(BJ)": -0.2, "r²SCAN-D4": -0.6}, {"member": "Co", "note": "[Co(C₂H₃N₃)(H₂O)₅]³⁺ + C₂H₃N₃ ⇌ [Co(C₂H₃N₃)₂(H₂O)₄]³⁺ + H₂O.", "ωB97M-V": 6.1, "PBE0-D3(BJ)": 6.6, "r²SCAN-D4": 6.3}, {"member": "Ga", "note": "[Ga(C₂H₃N₃)(H₂O)₅]³⁺ + C₂H₃N₃ ⇌ [Ga(C₂H₃N₃)₂(H₂O)₄]³⁺ + H₂O. Its record lists a doubt.", "ωB97M-V": -2.4, "PBE0-D3(BJ)": -1.8, "r²SCAN-D4": -2.6}, {"member": "Ru", "note": "[Ru(C₂H₃N₃)(H₂O)₅]³⁺ + C₂H₃N₃ ⇌ [Ru(C₂H₃N₃)₂(H₂O)₄]³⁺ + H₂O.", "ωB97M-V": 6.2, "PBE0-D3(BJ)": 6.6, "r²SCAN-D4": 6.5}, {"member": "In", "note": "[In(C₂H₃N₃)(H₂O)₅]³⁺ + C₂H₃N₃ ⇌ [In(C₂H₃N₃)₂(H₂O)₄]³⁺ + H₂O. Its record lists a doubt.", "ωB97M-V": 1.2, "PBE0-D3(BJ)": 0.9, "r²SCAN-D4": 0.8}, {"member": "Au", "note": "[Au(C₂H₃N₃)(H₂O)₃]³⁺ + C₂H₃N₃ ⇌ [Au(C₂H₃N₃)₂(H₂O)₂]³⁺ + H₂O.", "ωB97M-V": 9.5, "PBE0-D3(BJ)": 8.8, "r²SCAN-D4": 7.9, "CCSD(T)": 10.5}, {"member": "Bi", "note": "[Bi(C₂H₃N₃)(H₂O)₇]³⁺ + C₂H₃N₃ ⇌ [Bi(C₂H₃N₃)₂(H₂O)₆]³⁺ + H₂O.", "ωB97M-V": 1.5, "PBE0-D3(BJ)": 1.4, "r²SCAN-D4": 1.1}], "agreement": {"margin": 0.5, "all methods": {"on_each_member's_sign": {"agree": 7, "disagree": 0, "too_close_to_tell": 1}, "on_each_pair's_order": {"agree": 25, "disagree": 0, "too_close_to_tell": 3}}, "PBE0-D3(BJ) against ωB97M-V": {"on_each_member's_sign": {"agree": 7, "disagree": 0, "too_close_to_tell": 1}, "on_each_pair's_order": {"agree": 25, "disagree": 0, "too_close_to_tell": 3}, "mean_difference": 0.0625, "mean_absolute_difference_as_percent_of_the_mean_size": 10.0, "mean_absolute_difference_in_changes_between_members_as_percent_of_their_mean_size": 11.3}, "r²SCAN-D4 against ωB97M-V": {"on_each_member's_sign": {"agree": 7, "disagree": 0, "too_close_to_tell": 1}, "on_each_pair's_order": {"agree": 25, "disagree": 0, "too_close_to_tell": 3}, "mean_difference": -0.325, "mean_absolute_difference_as_percent_of_the_mean_size": 12.4, "mean_absolute_difference_in_changes_between_members_as_percent_of_their_mean_size": 12.9}}}, {"quantity": "log₁₀ K of binding, with no outer waters", "methods_and_checks": ["Single points in def2-TZVPD and SMD water, with any CCSD(T) in a local approximation (DLPNO) and near its basis limit, on B3LYP-D4's structures and vibrations of the lowest forms that a learned potential proposed, at 25 °C. Each species' form was chosen by ωB97M-V, allowing for outer waters, and so needn't be its lowest without them, or in another method. Against 553 binding constants that were measured, or follow from measured constants, ωB97M-V's values with no outer waters were 9.3 powers of ten off on average (185% of their mean size), with a mean error of +9.3. The other methods' average misses were: PBE0-D3(BJ) 10.0, r²SCAN-D4 10.1, LC-ωPBE-D3(BJ) 10.4, CCSD(T) 9.1 (on 188). Between like-charged cases that differ only in the ion or the ligand, the 2741 changes were off by 121% of their measured mean size, and 93% of the 1754 of a power of ten or more had the right sign. Within one oxidation state, the 2708 changes were off by 120% of their measured mean size, and 93% of the 1736 of a power of ten or more had the right sign. The check of ωB97M-V, whose marks were 2 powers of ten, 50% and 85%, was missed."], "members": [{"member": "Cr", "note": "[Cr(C₂H₃N₃)(H₂O)₅]³⁺ + C₂H₃N₃ ⇌ [Cr(C₂H₃N₃)₂(H₂O)₄]³⁺ + H₂O.", "ωB97M-V": 3.2, "PBE0-D3(BJ)": 4.4, "r²SCAN-D4": 4.0, "LC-ωPBE-D3(BJ)": 4.7}, {"member": "Fe", "note": "[Fe(C₂H₃N₃)(H₂O)₅]³⁺ + C₂H₃N₃ ⇌ [Fe(C₂H₃N₃)₂(H₂O)₄]³⁺ + H₂O.", "ωB97M-V": 1.1, "PBE0-D3(BJ)": 1.9, "r²SCAN-D4": 1.2, "LC-ωPBE-D3(BJ)": 2.3}, {"member": "Co", "note": "[Co(C₂H₃N₃)(H₂O)₅]³⁺ + C₂H₃N₃ ⇌ [Co(C₂H₃N₃)₂(H₂O)₄]³⁺ + H₂O.", "ωB97M-V": 7.9, "PBE0-D3(BJ)": 8.8, "r²SCAN-D4": 8.5, "LC-ωPBE-D3(BJ)": 10.0}, {"member": "Ga", "note": "[Ga(C₂H₃N₃)(H₂O)₅]³⁺ + C₂H₃N₃ ⇌ [Ga(C₂H₃N₃)₂(H₂O)₄]³⁺ + H₂O. Its record lists a doubt.", "ωB97M-V": 2.7, "PBE0-D3(BJ)": 3.4, "r²SCAN-D4": 2.8, "LC-ωPBE-D3(BJ)": 3.8}, {"member": "Ru", "note": "[Ru(C₂H₃N₃)(H₂O)₅]³⁺ + C₂H₃N₃ ⇌ [Ru(C₂H₃N₃)₂(H₂O)₄]³⁺ + H₂O.", "ωB97M-V": 8.3, "PBE0-D3(BJ)": 9.1, "r²SCAN-D4": 8.8, "LC-ωPBE-D3(BJ)": 9.0}, {"member": "In", "note": "[In(C₂H₃N₃)(H₂O)₅]³⁺ + C₂H₃N₃ ⇌ [In(C₂H₃N₃)₂(H₂O)₄]³⁺ + H₂O. Its record lists a doubt.", "ωB97M-V": 1.1, "PBE0-D3(BJ)": 1.7, "r²SCAN-D4": 0.9, "LC-ωPBE-D3(BJ)": 2.1}, {"member": "Au", "note": "[Au(C₂H₃N₃)(H₂O)₃]³⁺ + C₂H₃N₃ ⇌ [Au(C₂H₃N₃)₂(H₂O)₂]³⁺ + H₂O.", "ωB97M-V": 13.2, "PBE0-D3(BJ)": 14.1, "r²SCAN-D4": 13.2, "LC-ωPBE-D3(BJ)": 14.8, "CCSD(T)": 14.2}, {"member": "Bi", "note": "[Bi(C₂H₃N₃)(H₂O)₇]³⁺ + C₂H₃N₃ ⇌ [Bi(C₂H₃N₃)₂(H₂O)₆]³⁺ + H₂O.", "ωB97M-V": -0.2, "PBE0-D3(BJ)": 0.5, "r²SCAN-D4": -0.2, "LC-ωPBE-D3(BJ)": 0.9}], "agreement": {"margin": 0.5, "all methods": {"on_each_member's_sign": {"agree": 7, "disagree": 0, "too_close_to_tell": 1}, "on_each_pair's_order": {"agree": 25, "disagree": 0, "too_close_to_tell": 3}}, "PBE0-D3(BJ) against ωB97M-V": {"on_each_member's_sign": {"agree": 7, "disagree": 0, "too_close_to_tell": 1}, "on_each_pair's_order": {"agree": 25, "disagree": 0, "too_close_to_tell": 3}, "mean_difference": 0.825, "mean_absolute_difference_as_percent_of_the_mean_size": 17.5, "mean_absolute_difference_in_changes_between_members_as_percent_of_their_mean_size": 3.8}, "r²SCAN-D4 against ωB97M-V": {"on_each_member's_sign": {"agree": 7, "disagree": 0, "too_close_to_tell": 1}, "on_each_pair's_order": {"agree": 25, "disagree": 0, "too_close_to_tell": 3}, "mean_difference": 0.237, "mean_absolute_difference_as_percent_of_the_mean_size": 6.1, "mean_absolute_difference_in_changes_between_members_as_percent_of_their_mean_size": 7.6}, "LC-ωPBE-D3(BJ) against ωB97M-V": {"on_each_member's_sign": {"agree": 7, "disagree": 0, "too_close_to_tell": 1}, "on_each_pair's_order": {"agree": 25, "disagree": 0, "too_close_to_tell": 3}, "mean_difference": 1.29, "mean_absolute_difference_as_percent_of_the_mean_size": 27.3, "mean_absolute_difference_in_changes_between_members_as_percent_of_their_mean_size": 9.4}}}, {"quantity": "the product's shortest bond from the centre to that ligand, in Å", "methods_and_checks": ["B3LYP-D4 in C-PCM water, with no outer waters. Each species' form was chosen by ωB97M-V, allowing for outer waters, and so needn't be its lowest without them, or in another method."], "members": [{"member": "Cr", "note": "In [Cr(C₂H₃N₃)₂(H₂O)₄]³⁺.", "B3LYP-D4": 2.022}, {"member": "Fe", "note": "In [Fe(C₂H₃N₃)₂(H₂O)₄]³⁺.", "B3LYP-D4": 2.089}, {"member": "Co", "note": "In [Co(C₂H₃N₃)₂(H₂O)₄]³⁺.", "B3LYP-D4": 1.901}, {"member": "Ga", "note": "In [Ga(C₂H₃N₃)₂(H₂O)₄]³⁺.", "B3LYP-D4": 2.02}, {"member": "Ru", "note": "In [Ru(C₂H₃N₃)₂(H₂O)₄]³⁺.", "B3LYP-D4": 2.004}, {"member": "In", "note": "In [In(C₂H₃N₃)₂(H₂O)₄]³⁺.", "B3LYP-D4": 2.198}, {"member": "Au", "note": "In [Au(C₂H₃N₃)₂(H₂O)₂]³⁺.", "B3LYP-D4": 1.986}, {"member": "Bi", "note": "In [Bi(C₂H₃N₃)₂(H₂O)₆]³⁺.", "B3LYP-D4": 2.475}]}]}